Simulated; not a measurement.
{"material": "amorphous SiO₂/largely crystalline HfO₂ with an oxide layer of 75% Ti and 25% Ga", "family": "dipole layers between amorphous silica and largely crystalline hafnia", "design": {"dopant": "Ga", "codopant": "Ti", "share": 75}, "added_cations_1e14_per_cm2": {"Ga": 1.81, "Ti": 5.44}, "method": "Learned potentials made this structure. NEP89 quenched the two films, and PET-MAD relaxed them, and then, with every mass set to 25 u, melted the middle of the stack at 5000 K, held it at 3200 K for 4.5 ps, cooled it to 1400 K in 9 ps and then to 100 K, and relaxed it. r²SCAN at 500 eV (PAW, Γ point, dipole correction) then relaxed it for up to 12 steps, towards 0.12 eV/Å. Atoms tagged 0 stayed where the potentials put them, and those tagged 2 moved as one body. The undoped stacks' and crystalline oxides' values were calculated beforehand in the DFT code, with the same PAW files. A threshold shift is the vacuum step of a blank, which is the same stack with a layer of HfO₂, less this stack's.", "check_against_measurements": "This method missed its check: for six elements, differences between mean shifts were 0.32 V off, where 0.25 was allowed and predicting no change gives 0.44. That supports a large change's direction, and not its size. The other quantities are unchecked. No measured shift was compared for Ga. Measured with Ti alone, in other stacks: about +0.25 V for 1 nm of its oxide (Maeng et al., Applied Physics Letters 96, 082905, 2010).", "limits": "There is no silicon channel, gate metal or fixed charge, and the layer was put at the interface by hand. The potentials have no explicit long-range electrostatics. PET-MAD's energies favour large dipoles more than r²SCAN's do, so it probably exaggerates differences between layers. The slab's free faces can set its gap. The melt's height is fixed by an assumed volume for each oxide, which the added thickness mostly repeats.", "note": "This is one small glass. Its step scatters from glass to glass by 0.6 to 1.2 V, depending on the layer, so only the mean of many is a prediction. A state's shares are as the DFT code divides it among the atoms, and another division would give other shares.", "zero_of_the_shifts": "The blank only adds HfO₂ to HfO₂, which should shift nothing, yet its vacuum step lies 0.26 ± 0.05 V from that of the stack with no layer, for an unknown cause. So the zero of these shifts is unsure by about that much, and those from the blank were mostly more negative than the measured ones.", "threshold_shift_of_all_cells_V": {"mean": 0.003, "standard_error": 0.065, "cells": 126, "mean_from_the_stack_with_no_layer": 0.259}, "r2SCAN": {"vacuum_step_hafnia_less_silica_eV": -1.43, "slab_gap_eV": 2.94, "highest_filled_state_shares": {"Si": 0.0, "O": 0.95, "Hf": 0.01, "Ga": 0.01, "Ti": 0.03}, "lowest_empty_state_shares": {"Si": 0.0, "O": 0.21, "Hf": 0.03, "Ga": 0.0, "Ti": 0.76}, "threshold_shift_V": 0.057, "largest_force_left_eV_per_angstrom": 0.094, "dopants": {"Ga": {"effective_coordination_number": 3.65, "oxygen_bond_angstrom": 1.847, "share_of_its_oxygens_on_Si": 0.38, "share_of_its_oxygens_on_Hf": 0.38}, "Ti": {"effective_coordination_number": 4.3, "oxygen_bond_angstrom": 1.877, "share_of_its_oxygens_on_Si": 0.44, "share_of_its_oxygens_on_Hf": 0.44}}, "Si_O_Si_bridges": 40, "oxygens_on_one_Si": 16, "O_O_bonds": 0}, "structure_from_the_learned_potentials": {"cell_angstrom": [10.5, 10.5, 29.0], "elements": "Si Si Si O Si O Si O O O O Si Si Si Si O O Si O Si Si O O Si O Si O O Si O O Si O Si O Si Si O Si Si Si O O O O O O O O Si O O O O Si O O O O O O O O O O O O O O O O O O Hf Hf O O O O O O O O O Hf O O O O O O O O Hf O O O Hf O Hf O O Hf O Hf Hf Hf O O O Hf O O Hf Hf O O Hf O O Hf Hf O O O Hf Hf O O Hf Hf O Hf O O O O Hf Hf O O Hf O O O O O O O Ga O Ti O O O Ti O O O Ti Ti Ti Ga O O O Ti", "tags": "10111100011101110101110110100110100001000111000001010100100100000101011121111211211122212221211122121122112222222211222211212111121121211212122111111111111111111111111", "positions_angstrom": [[3.298, 8.692, 12.857], [4.583, 10.281, 6.399], [5.991, 8.012, 11.252], [7.941, 0.37, 12.506], [0.26, 8.494, 12.432], [9.034, 6.341, 10.632], [7.96, 3.932, 8.785], [3.571, 0.845, 5.641], [2.392, 4.998, 7.903], [1.612, 6.825, 17.721], [5.872, 6.884, 10.022], [6.857, 6.124, 13.302], [2.43, 1.911, 6.158], [2.97, 1.162, 11.886], [5.944, 2.889, 10.254], [2.953, 1.041, 10.244], [4.439, 0.126, 8.002], [4.136, 2.437, 15.935], [9.932, 1.533, 7.657], [9.463, 5.88, 12.17], [7.386, 0.308, 11.014], [3.077, 4.952, 12.539], [4.771, 2.489, 9.18], [7.177, 0.978, 13.816], [4.47, 7.917, 11.94], [3.667, 1.329, 8.804], [3.193, 6.323, 9.943], [2.744, 3.464, 5.73], [8.448, 7.494, 6.956], [6.852, 6.245, 14.886], [5.119, 3.958, 11.123], [3.612, 7.319, 6.686], [1.856, 8.044, 12.483], [7.721, 10.218, 6.217], [0.664, 5.128, 6.037], [2.115, 6.365, 8.734], [6.062, 6.389, 8.424], [6.235, 1.42, 10.858], [2.249, 4.91, 6.278], [8.604, 1.15, 8.511], [9.87, 1.815, 6.054], [7.495, 3.631, 10.324], [10.365, 8.584, 10.799], [9.878, 7.244, 12.973], [9.361, 3.34, 5.716], [0.924, 1.578, 5.589], [7.606, 2.42, 8.326], [9.434, 7.773, 8.234], [8.337, 8.736, 5.915], [9.954, 7.374, 9.746], [4.711, 6.505, 7.564], [4.056, 2.163, 12.544], [7.852, 10.403, 7.83], [6.614, 9.386, 10.688], [9.651, 4.77, 6.46], [9.295, 4.494, 8.032], [0.689, 6.428, 9.397], [6.132, 10.405, 5.872], [3.072, 6.178, 5.63], [8.161, 5.25, 12.874], [4.128, 8.732, 6.1], [7.008, 7.414, 7.65], [8.808, 6.131, 6.125], [6.715, 4.896, 8.414], [2.352, 7.602, 7.696], [0.004, 9.684, 13.488], [8.712, 0.802, 5.474], [1.567, 1.525, 12.615], [2.51, 1.845, 7.785], [8.661, 0.681, 10.052], [6.948, 7.511, 12.443], [0.264, 4.959, 12.379], [8.595, 1.58, 23.453], [3.144, 6.803, 19.282], [8.35, 10.312, 19.354], [4.341, 10.358, 17.981], [1.562, 10.249, 18.066], [8.565, 3.331, 21.498], [2.03, 6.378, 14.933], [4.542, 3.634, 14.934], [0.91, 8.566, 23.526], [4.448, 8.484, 19.838], [9.361, 5.035, 19.555], [3.9, 2.937, 17.491], [4.719, 5.068, 21.982], [8.598, 8.573, 23.462], [8.562, 10.32, 21.506], [9.665, 10.079, 17.733], [5.839, 3.322, 21.686], [3.349, 1.573, 23.464], [8.568, 6.83, 21.497], [4.46, 1.652, 19.864], [0.595, 6.825, 21.697], [3.219, 3.43, 19.366], [3.137, 1.311, 15.299], [9.652, 7.1, 17.892], [3.351, 8.564, 23.453], [7.309, 6.822, 23.079], [1.966, 1.787, 19.356], [9.975, 5.077, 21.984], [8.735, 8.322, 15.575], [7.157, 8.642, 19.71], [7.304, 3.326, 23.079], [3.316, 6.802, 21.504], [8.357, 7.081, 19.439], [8.141, 6.666, 16.262], [9.975, 8.572, 21.995], [3.31, 10.325, 21.508], [3.31, 3.313, 21.499], [3.349, 5.06, 23.459], [9.976, 1.574, 21.991], [0.908, 1.574, 23.521], [0.906, 5.074, 23.516], [7.306, 10.324, 23.087], [5.662, 8.678, 18.107], [8.979, 2.381, 17.534], [0.587, 3.324, 21.7], [2.06, 10.32, 23.096], [6.16, 8.57, 23.51], [0.588, 10.321, 21.713], [5.769, 1.567, 18.261], [8.249, 3.094, 19.324], [6.154, 5.073, 23.508], [8.202, 0.692, 15.022], [8.596, 5.081, 23.449], [0.314, 5.27, 18.027], [3.012, 10.378, 19.428], [6.601, 3.425, 18.388], [5.463, 1.457, 16.173], [2.058, 6.816, 23.089], [9.749, 9.968, 15.356], [9.742, 8.605, 19.85], [4.718, 1.574, 21.988], [6.982, 6.906, 17.896], [6.156, 1.579, 23.512], [9.77, 1.493, 19.792], [5.653, 9.01, 16.09], [4.727, 8.568, 21.986], [0.421, 1.448, 17.995], [5.834, 10.323, 21.702], [5.796, 0.076, 13.912], [2.059, 3.32, 23.087], [5.841, 6.818, 21.688], [1.849, 4.962, 19.365], [6.652, 2.521, 13.551], [10.033, 2.749, 14.357], [3.941, 7.478, 17.472], [1.893, 8.471, 19.605], [6.89, 10.37, 17.948], [4.195, 5.601, 11.242], [0.518, 1.031, 15.927], [1.695, 5.101, 13.571], [3.412, 10.188, 12.354], [0.751, 3.432, 17.329], [3.484, 8.74, 14.515], [0.586, 8.639, 18.212], [4.362, 5.13, 19.817], [7.204, 1.451, 19.824], [9.39, 5.042, 16.384], [4.745, 10.254, 15.302], [2.499, 7.656, 16.027], [1.215, 2.005, 14.37], [9.633, 3.246, 16.023], [1.017, 8.69, 16.21], [1.901, 3.653, 14.607], [5.467, 5.431, 12.899], [5.113, 3.472, 13.202]]}, "structure_after_r2SCAN": {"cell_angstrom": [10.5, 10.5, 29.0], "elements": "Si Si Si O Si O Si O O O O Si Si Si Si O O Si O Si Si O O Si O Si O O Si O O Si O Si O Si Si O Si Si Si O O O O O O O O Si O O O O Si O O O O O O O O O O O O O O O O O O Hf Hf O O O O O O O O O Hf O O O O O O O O Hf O O O Hf O Hf O O Hf O Hf Hf Hf O O O Hf O O Hf Hf O O Hf O O Hf Hf O O O Hf Hf O O Hf Hf O Hf O O O O Hf Hf O O Hf O O O O O O O Ga O Ti O O O Ti O O O Ti Ti Ti Ga O O O Ti", "tags": "10111100011101110101110110100110100001000111000001010100100100000101011121111211211122212221211122121122112222222211222211212111121121211212122111111111111111111111111", "positions_angstrom": [[3.106, 8.609, 12.731], [4.583, 10.281, 6.399], [5.874, 8.025, 11.191], [7.857, 0.294, 12.492], [0.116, 8.359, 12.359], [8.924, 6.244, 10.501], [7.96, 3.932, 8.785], [3.571, 0.845, 5.641], [2.392, 4.998, 7.903], [1.368, 6.538, 17.47], [5.855, 6.885, 9.992], [6.556, 6.083, 13.198], [2.43, 1.911, 6.158], [2.796, 1.113, 11.808], [5.971, 2.84, 10.243], [2.926, 0.956, 10.192], [4.439, 0.126, 8.002], [3.835, 2.252, 15.731], [9.932, 1.533, 7.657], [9.221, 5.756, 12.057], [7.381, 0.25, 10.972], [2.772, 4.624, 12.284], [4.771, 2.489, 9.18], [6.975, 0.835, 13.757], [4.338, 8.048, 11.798], [3.667, 1.329, 8.804], [3.207, 6.31, 9.929], [2.744, 3.464, 5.73], [8.448, 7.494, 6.956], [6.544, 5.991, 14.786], [5.149, 3.882, 11.151], [3.612, 7.319, 6.686], [1.705, 7.895, 12.336], [7.721, 10.218, 6.217], [0.664, 5.128, 6.037], [2.115, 6.365, 8.734], [6.062, 6.389, 8.424], [6.236, 1.365, 10.817], [2.249, 4.91, 6.278], [8.604, 1.15, 8.511], [9.87, 1.815, 6.054], [7.496, 3.61, 10.32], [10.197, 8.534, 10.761], [9.746, 7.081, 12.859], [9.361, 3.34, 5.716], [0.924, 1.578, 5.589], [7.606, 2.42, 8.326], [9.434, 7.773, 8.234], [8.337, 8.736, 5.915], [9.898, 7.308, 9.716], [4.711, 6.505, 7.564], [3.948, 2.041, 12.461], [7.852, 10.403, 7.83], [6.612, 9.345, 10.62], [9.651, 4.77, 6.46], [9.295, 4.494, 8.032], [0.694, 6.422, 9.427], [6.132, 10.405, 5.872], [3.072, 6.178, 5.63], [7.845, 5.219, 12.701], [4.128, 8.732, 6.1], [7.008, 7.414, 7.65], [8.808, 6.131, 6.125], [6.715, 4.896, 8.414], [2.352, 7.602, 7.696], [-0.13, 9.556, 13.404], [8.712, 0.802, 5.474], [1.36, 1.578, 12.381], [2.51, 1.845, 7.785], [8.669, 0.666, 10.049], [6.735, 7.518, 12.46], [-0.067, 4.726, 12.283], [8.281, 1.336, 23.214], [2.87, 6.546, 19.04], [8.048, 10.084, 19.124], [4.038, 10.115, 17.698], [1.256, 10.017, 17.888], [8.251, 3.087, 21.259], [1.818, 6.167, 14.677], [4.248, 3.512, 14.811], [0.596, 8.322, 23.287], [4.147, 8.261, 19.59], [9.065, 4.798, 19.33], [3.59, 2.69, 17.3], [4.405, 4.825, 21.744], [8.284, 8.329, 23.223], [8.248, 10.076, 21.267], [9.372, 9.826, 17.492], [5.525, 3.078, 21.447], [3.035, 1.329, 23.226], [8.254, 6.587, 21.258], [4.152, 1.388, 19.629], [0.281, 6.581, 21.458], [2.88, 3.19, 19.146], [2.854, 1.141, 15.067], [9.398, 6.857, 17.675], [3.037, 8.32, 23.214], [6.995, 6.578, 22.84], [1.664, 1.545, 19.164], [9.661, 4.833, 21.745], [8.509, 8.06, 15.293], [6.862, 8.411, 19.483], [6.99, 3.082, 22.84], [3.002, 6.558, 21.266], [8.073, 6.855, 19.212], [7.923, 6.433, 16.052], [9.661, 8.328, 21.756], [2.996, 10.082, 21.269], [2.996, 3.069, 21.26], [3.035, 4.816, 23.22], [9.662, 1.33, 21.752], [0.594, 1.331, 23.282], [0.592, 4.83, 23.278], [6.992, 10.08, 22.848], [5.396, 8.443, 17.866], [8.702, 2.17, 17.331], [0.273, 3.08, 21.461], [1.746, 10.076, 22.857], [5.846, 8.326, 23.271], [0.274, 10.078, 21.474], [5.474, 1.356, 18.044], [7.949, 2.87, 19.098], [5.84, 4.829, 23.269], [7.925, 0.498, 15.008], [8.282, 4.837, 23.21], [0.041, 5.025, 17.813], [2.744, 10.13, 19.184], [6.308, 3.205, 18.154], [5.175, 1.281, 15.955], [1.744, 6.572, 22.85], [9.478, 9.754, 15.238], [9.446, 8.375, 19.619], [4.404, 1.33, 21.749], [6.73, 6.703, 17.656], [5.842, 1.335, 23.273], [9.46, 1.248, 19.566], [5.45, 8.806, 15.859], [4.413, 8.324, 21.747], [0.139, 1.225, 17.798], [5.52, 10.079, 21.463], [5.6, -0.081, 13.73], [1.745, 3.076, 22.848], [5.527, 6.574, 21.449], [1.538, 4.733, 19.183], [6.472, 2.396, 13.546], [9.726, 2.481, 14.136], [3.688, 7.237, 17.234], [1.599, 8.189, 19.365], [6.59, 10.153, 17.732], [4.036, 5.412, 11.216], [0.263, 0.825, 15.754], [1.433, 4.848, 13.374], [3.05, 10.156, 12.417], [0.49, 3.188, 17.15], [3.272, 8.541, 14.385], [0.318, 8.379, 17.984], [4.063, 4.885, 19.58], [6.9, 1.227, 19.594], [9.164, 4.803, 16.139], [4.526, 10.06, 15.113], [2.269, 7.415, 15.815], [0.922, 1.799, 14.171], [9.34, 2.991, 15.803], [0.767, 8.441, 16.031], [1.564, 3.46, 14.507], [5.1, 5.483, 12.828], [4.955, 3.35, 13.134]]}, "run_times": ["melt and quench of 2 cells with the learned potential PET-MAD, 64 runs (167 atoms): 2,525 to 5,817 s each on 4 vCPUs (AMD EPYC, Intel Xeon).", "r²SCAN relaxation, 128 runs (167 atoms): 104 to 1,191 s each on 16 vCPUs (AMD EPYC, Intel Xeon).", "HSE06 single point, 4 runs (167 atoms): 773 to 1,158 s each on 16 vCPUs (Intel Xeon)."]}